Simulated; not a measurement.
{"subject": "Diffusion of one Cr adatom at a B step (with a triangular microfacet) of Mg(0001)", "series": ["Adatoms at a B step (with a triangular microfacet) of Mg(0001), in which the adatom changes", "Cr adatoms at a B step (with a triangular microfacet) of metals' close-packed faces, in which the substrate's metal changes"], "substrate": "The cell has Mg₁₀₈ and one adatom, in 9.53 × 22.60 Å at 90°, and is 26.6 Å high. It was cut from the hcp crystal (a = 3.177 Å in r²SCAN+rVV10, and r²SCAN+rVV10's c/a of 1.618), with close-packed rows along x, and its lowest 54 atoms are held. The slab is the vicinal (1 0 -1 8) face, whose straight steps have no kinks and lie only four or five rows apart. The clean slab was relaxed in each semilocal method, also from one random shake, which found nothing lower by over 0.02 eV. No other reconstruction was tried, whatever the real face does.", "method": {"r²SCAN+rVV10": "Plane-wave PAW in the DFT code, with a cutoff of 510 eV (the middle of a smooth one), 4 × 2 k-points shifted off Γ, Gaussian smearing of 0.15 eV extrapolated to zero, and a dipole correction. Spin is collinear, with a free moment. Each site and saddle is converged to 0.03 eV/Å on DFT's own forces, and each saddle's DFT curvature along its path is negative or nearly zero, unless a doubt says otherwise. Forces had an SCF tolerance of 1e-6 eV an atom, which is looser than the default. Each energy had the default, and the program's search for lower electronic states.", "PBEsol": "Converged in the same way at its own lattice constant (-0.0%), with a cutoff of 420 eV. r²SCAN+rVV10's points didn't give its barriers, so it had a search of its own, from those paths.", "RPBE": "Converged in the same way at its own lattice constant (+1.7%), with a cutoff of 420 eV. Its points began at r²SCAN+rVV10's, and it had no search of its own for other sites or paths.", "search": "The learned potential PET-OMat-S v1.0.0, corrected to this case's 41 r²SCAN+rVV10 points, proposed the structures. From 23 unlike places it found 8 sites and traced 4 paths between sites, and 4 exchanges with one surface atom, of which DFT followed the lowest if it came within about 0.6 eV of the hops. Every energy here is DFT's, but which sites a saddle joins, and the stability of each point in other directions, rest on that corrected potential.", "left_out": "The energies have no zero-point or thermal part, and no spin–orbit coupling. The cell is neutral, and the surface has no defects but those named."}, "known_errors": ["Against 5 measured barriers along steps, r²SCAN+rVV10's median error is 35% (0.27 eV), and against 10 measured Ehrlich–Schwoebel barriers it is 0.15 eV (120% of their mean size), with 0.68 eV the worst. PBEsol's are 39% and 136%, and RPBE's 30% and 98%. Always guessing the median measured value would err by 18% and 0.05 eV (44%), so both miss our marks. It was noticed afterwards that one measured descent probably counts from a trap at the step's brink. Counted so, r²SCAN+rVV10's median error falls to 0.10 eV (85%), which still misses. Real steps have kinks, at which descent can be easier. On flat faces, mostly of metals, r²SCAN+rVV10's barriers have a median error of 26% against 87 measurements, which misses our mark of 20%.", "Against 26 measured adsorption energies of metal atoms, nearly all on metals, r²SCAN+rVV10's median error is 26% (0.53 eV; always guessing the measured median gives 15%), and it binds too strongly in 21. That misses our mark of 10%.", "A harder search from other starts, begun on another potential, was made for 7 random cases of this sort (1 slower one had not ended, and may do worse). It changed none of 27 barriers by over 0.03 eV, and 1 more had a value in only one of the searches. Rearranged structures are only met by chance, and it met one over 0.1 eV below the usual search's lowest in none of those cases.", "In 4 random cases at steps, one more layer with a finer k-mesh and more vacuum changed barriers by a mean of 0.02 eV (4% of their mean size) and at most 0.05 eV, and adsorption energies by a mean of 0.01 eV (1% or less of their mean size) and at most 0.01 eV. It changed one case's Ehrlich–Schwoebel barriers by more, from +0.09 to -0.06 eV by a hop, and from -0.07 to -0.16 by exchange. Wider terraces weren't tried. "], "meanings": "An adsorption energy is from the clean slab and the free atom, and is negative where the atom binds. The terrace's hop runs along the step, between the first and second rows behind the edge's own. A barrier for descending counts from the lowest site at the brink, or from the terrace's if the brink has none. An Ehrlich–Schwoebel barrier is the descent's saddle less that of the terrace's hop. In an exchange the adatom takes the place of an atom of the edge, and pushes it out to the step's foot. Exchange on the terrace and along the foot isn't covered, though on some (100) faces it is the terrace's easier move.", "doubts": ["Some of these results are doubtful; see the notes after them."], "energies_eV": {"barrier for hopping on the terrace": {"r²SCAN+rVV10": 0.014, "PBEsol": 0.011, "RPBE": 0.013}, "barrier for hopping along the step's foot": {"r²SCAN+rVV10": 0.181, "PBEsol": 0.189, "RPBE": 0.19}, "barrier for descending by a hop": {"r²SCAN+rVV10": 0.374, "PBEsol": 0.418, "RPBE": 0.286}, "Ehrlich–Schwoebel barrier, by a hop": {"r²SCAN+rVV10": 0.282, "PBEsol": 0.303, "RPBE": 0.188}, "barrier for descending by exchange": {"r²SCAN+rVV10": 0.025, "RPBE": 0.01}, "Ehrlich–Schwoebel barrier, by exchange": {"r²SCAN+rVV10": -0.066, "PBEsol": -0.116, "RPBE": -0.088}, "energy at the step's foot, from the terrace": {"r²SCAN+rVV10": -0.742, "PBEsol": -0.781, "RPBE": -0.667}, "adsorption energy at the step's foot": {"r²SCAN+rVV10": -2.27, "PBEsol": -2.427, "RPBE": -1.965}, "adsorption energy in the rearranged structure": {"r²SCAN+rVV10": -2.432}}, "not_found": ["PBEsol has no barrier for descending by exchange, as it puts the saddle's structure 0.001 eV below the site's."], "agreement_between_methods": ["The barrier for hopping along the step's foot spans 0.009 eV among these 3 methods, or 5% of their mean size.", "The adsorption energy at the step's foot spans 0.462 eV among these 3 methods, or 21% of their mean size.", "Of descent by a hop and descent by exchange, descent by exchange is lower in r²SCAN+rVV10 and RPBE.", "They agree on the sign of each energy that more than one of them gives."], "rates_per_second": {"about": "At 25, 100, 250 and 400 °C, for crossing one copy of that saddle from the site that its barrier counts from, by transition-state theory with no tunnelling or recrossing. Every method takes r²SCAN+rVV10's prefactors, which treat the adatom alone, on a held slab, as a quantum harmonic oscillator. The prefactors haven't been checked against measurements, and an error of 0.1 eV in a barrier changes a rate 49-fold at 25 °C and 5.6-fold at 400 °C.", "hopping on the terrace": {"prefactor": "1.5e12, 1.5e12, 1.5e12, 1.5e12 (from vibrations of 1.8, 2.0 and 3.8 THz at the site, and 2.4 and 3.8 THz across the saddle)", "note": "The barrier is under 3 kT from 25 °C in r²SCAN+rVV10, PBEsol and RPBE. The motion is then no longer by separate hops, and the rate is only a scale.", "r²SCAN+rVV10": "8.7e11, 9.7e11, 1.1e12, 1.2e12", "PBEsol": "9.8e11, 1.1e12, 1.2e12, 1.2e12", "RPBE": "9.0e11, 1.0e12, 1.1e12, 1.2e12", "fastest_over_slowest": "1.1, 1.1, 1.1, 1.1"}, "hopping along the step's foot": {"prefactor": "1.9e12, 1.9e12, 1.9e12, 1.9e12 (from vibrations of 2.1, 3.4 and 3.7 THz at the site, and 3.5 and 4.1 THz across the saddle)", "r²SCAN+rVV10": "1.6e9, 6.7e9, 3.4e10, 8.2e10", "PBEsol": "1.2e9, 5.2e9, 2.8e10, 7.1e10", "RPBE": "1.1e9, 5.0e9, 2.7e10, 7.0e10", "fastest_over_slowest": "1.4, 1.3, 1.2, 1.2"}, "descending by a hop": {"prefactor": "1.7e12, 1.7e12, 1.7e12, 1.7e12 (from vibrations of 1.2, 2.9 and 3.9 THz at the site, and 2.3 and 3.5 THz across the saddle)", "r²SCAN+rVV10": "8.0e5, 1.5e7, 4.2e8, 2.6e9", "PBEsol": "1.4e5, 3.8e6, 1.6e8, 1.2e9", "RPBE": "2.5e7, 2.3e8, 2.9e9, 1.2e10", "fastest_over_slowest": "1.7e2, 61, 19, 9.7"}, "descending by exchange": {"prefactor": "1.5e12, 1.5e12, 1.5e12, 1.5e12 (assumed to be that for hopping on the terrace, so these rates may be tenfold off or more)", "note": "The barrier is under 3 kT from 25 °C in r²SCAN+rVV10 and RPBE. The motion is then no longer by separate hops, and the rate is only a scale.", "r²SCAN+rVV10": "5.7e11, 6.9e11, 8.6e11, 9.7e11", "RPBE": "1.0e12, 1.1e12, 1.2e12, 1.3e12", "fastest_over_slowest": "1.8, 1.6, 1.4, 1.3"}}, "sites_and_saddles_in_r²SCAN+rVV10": {"terrace site": {"nearest_neighbours_A": "2 Mg at 2.84, 1 Mg at 2.89", "distance_beyond_the_edge's_row_A": -4.61, "height_over_the_edge's_row_A": 2.12, "most_displaced_atom_of_the_slab": "Mg, by 0.12 Å", "adatom's_Hirshfeld_moment_muB": 4.91, "cell's_moment_muB": 5.1, "change_in_the_work_function_eV": -0.17, "atoms_around_the_adatom_A": "Cr 0.00 0.00 0.00; Mg -1.64 -0.33 -2.30; Mg 1.64 -0.33 -2.30; Mg 0.00 2.39 -1.61; Mg 0.00 -2.98 -2.74; Mg -3.16 2.32 -1.53; Mg 3.17 2.32 -1.53"}, "saddle on the terrace": {"energy_over_the_terrace_site_eV": 0.014, "nearest_neighbours_A": "1 Mg at 2.79, 1 Mg at 2.80, 1 Mg at 3.02", "distance_beyond_the_edge's_row_A": -3.81, "height_over_the_edge's_row_A": 2.08, "most_displaced_atom_of_the_slab": "Mg, by 0.20 Å", "adatom's_Hirshfeld_moment_muB": 4.9, "cell's_moment_muB": 5.09, "change_in_the_work_function_eV": -0.17, "adatom's_rough_share_of_the_motion_along_the_path": 0.85, "atoms_around_the_adatom_A": "Cr 0.00 0.00 0.00; Mg 1.23 1.66 -1.87; Mg -0.47 -1.16 -2.50; Mg -1.98 1.53 -1.69; Mg 2.68 -1.10 -2.24; Mg -0.41 4.18 -1.12"}, "site at the brink": {"energy_over_the_terrace_site_eV": -0.077, "nearest_neighbours_A": "2 Mg at 2.76, 1 Mg at 3.16, 1 Mg at 3.22", "distance_beyond_the_edge's_row_A": -1.29, "height_over_the_edge's_row_A": 1.97, "most_displaced_atom_of_the_slab": "Mg, by 0.31 Å", "adatom's_Hirshfeld_moment_muB": 4.83, "cell's_moment_muB": 4.92, "change_in_the_work_function_eV": -0.15, "atoms_around_the_adatom_A": "Cr 0.00 0.00 0.00; Mg 0.83 -1.01 -2.43; Mg -0.91 1.99 -1.69; Mg 2.23 1.63 -1.54; Mg -2.32 -0.88 -2.06; Mg 3.97 -0.94 -2.16; Mg -0.80 -3.61 -2.80; Mg -0.81 0.58 -4.53"}, "saddle of the descent by a hop": {"energy_over_the_terrace_site_eV": 0.297, "nearest_neighbours_A": "2 Mg at 2.84", "distance_beyond_the_edge's_row_A": 1.14, "height_over_the_edge's_row_A": 1.98, "most_displaced_atom_of_the_slab": "Mg, by 0.06 Å", "adatom's_Hirshfeld_moment_muB": 5.09, "cell's_moment_muB": 5.06, "change_in_the_work_function_eV": -0.21, "adatom's_rough_share_of_the_motion_along_the_path": 0.96, "atoms_around_the_adatom_A": "Cr 0.00 0.00 0.00; Mg -1.64 -0.66 -2.22; Mg 1.64 -0.66 -2.22; Mg 0.00 -3.31 -2.74; Mg 0.00 0.89 -4.41; Mg -4.76 -0.66 -2.19"}, "saddle of the descent by exchange": {"energy_over_the_terrace_site_eV": -0.052, "nearest_neighbours_A": "1 Mg at 2.73, 1 Mg at 2.80, 1 Mg at 2.99, 1 Mg at 3.22", "distance_beyond_the_edge's_row_A": -1.1, "height_over_the_edge's_row_A": 1.74, "most_displaced_atom_of_the_slab": "Mg, by 0.80 Å", "adatom's_Hirshfeld_moment_muB": 4.79, "cell's_moment_muB": 4.95, "change_in_the_work_function_eV": -0.1, "adatom's_rough_share_of_the_motion_along_the_path": 0.32, "atoms_around_the_adatom_A": "Cr 0.00 0.00 0.00; Mg -0.51 2.26 -1.44; Mg 1.25 -1.29 -2.15; Mg -1.95 -1.13 -1.95; Mg 2.55 1.40 -1.38; Mg -3.55 1.47 -1.41"}, "site at the step's foot": {"energy_over_the_terrace_site_eV": -0.742, "nearest_neighbours_A": "1 Mg at 2.79, 2 Mg at 2.96, 2 Mg at 2.98", "distance_beyond_the_edge's_row_A": 2.51, "height_over_the_edge's_row_A": -0.32, "most_displaced_atom_of_the_slab": "Mg, by 0.15 Å", "adatom's_Hirshfeld_moment_muB": 4.72, "cell's_moment_muB": 4.94, "change_in_the_work_function_eV": -0.01, "atoms_around_the_adatom_A": "Cr 0.00 0.00 0.00; Mg 0.00 -1.04 -2.59; Mg 1.58 1.68 -1.86; Mg -1.59 1.68 -1.85; Mg 1.56 -2.53 -0.20; Mg -1.57 -2.53 -0.20; Mg 3.16 -0.98 -2.41; Mg -3.16 -0.98 -2.41"}, "saddle along the step's foot": {"energy_over_the_terrace_site_eV": -0.56, "nearest_neighbours_A": "2 Mg at 2.76, 2 Mg at 2.97", "distance_beyond_the_edge's_row_A": 2.45, "height_over_the_edge's_row_A": -0.39, "most_displaced_atom_of_the_slab": "Mg, by 0.33 Å", "adatom's_Hirshfeld_moment_muB": 4.71, "cell's_moment_muB": 4.83, "change_in_the_work_function_eV": -0.02, "adatom's_rough_share_of_the_motion_along_the_path": 0.84, "atoms_around_the_adatom_A": "Cr 0.00 0.00 0.00; Mg 0.00 1.89 -2.01; Mg 0.00 -2.76 -0.08; Mg -1.55 -0.94 -2.36; Mg 1.55 -0.94 -2.36; Mg -3.13 1.65 -1.63; Mg 3.13 1.66 -1.63; Mg 3.12 -2.42 -0.13; Mg -3.12 -2.42 -0.13"}, "rearranged structure": {"energy_over_the_terrace_site_eV": -0.904, "nearest_neighbours_A": "1 Mg at 2.85, 1 Mg at 2.88, 1 Mg at 2.96, 1 Mg at 2.97, 1 Mg at 2.98, 1 Mg at 3.07, 1 Mg at 3.10, 1 Mg at 3.14", "distance_beyond_the_edge's_row_A": -0.2, "height_over_the_edge's_row_A": -0.19, "most_displaced_atom_of_the_slab": "Mg, by 2.68 Å, with its neighbours 1 Cr at 2.85, 1 Mg at 2.97, 1 Mg at 3.01, 1 Mg at 3.15, 1 Mg at 3.32 Å", "adatom's_Hirshfeld_moment_muB": 4.49, "cell's_moment_muB": 4.83, "change_in_the_work_function_eV": -0.02, "atoms_around_the_adatom_A": "Cr 0.00 0.00 0.00; Mg 1.04 2.57 0.66; Mg -0.02 -1.03 -2.69; Mg 1.55 -2.50 -0.32; Mg -1.59 -2.50 -0.31; Mg -1.55 1.71 -1.89; Mg 3.05 0.18 0.27; Mg 1.57 1.63 -2.11; Mg -3.12 0.14 0.23"}}, "clean_surface": {"work_function_eV": {"r²SCAN+rVV10": 3.8, "PBEsol": 3.73, "RPBE": 3.61}}, "free_atom": {"moment_muB": {"r²SCAN+rVV10": 6.0, "PBEsol": 6.0, "RPBE": 6.0}}, "notes_on_the_results": {"doubts": ["The search met a structure in which the atom has gone beneath the surface, or displaced or reacted with its atoms, and which is 0.16 eV lower in r²SCAN+rVV10 and 0.25 eV lower in PBEsol. So any barriers are those of a metastable adatom. In r²SCAN+rVV10 that structure is the exchange's end."]}, "run_times": ["r²SCAN+rVV10 relaxation of a bulk metal in the DFT code (2 atoms): 15 s on 8 vCPUs (AMD EPYC).", "r²SCAN+rVV10 relaxation of a clean slab (108 atoms): 522 s on 16 vCPUs (AMD EPYC).", "search for sites and paths on the learned potential PET-OMat-S v1.0.0 (109 atoms): 346 s on 8 vCPUs (Intel Xeon).", "r²SCAN+rVV10 single points that steer the search in the DFT code, 10 runs (109 atoms): 15 to 22 s each on one H100.", "search for sites and paths on the learned potential PET-OMat-S v1.0.0, corrected to the DFT points so far, 8 runs (109 atoms): 158 to 901 s each on 8 vCPUs (AMD EPYC, Intel Xeon).", "r²SCAN+rVV10 points that settle a minimum, and its search for lower states, in the DFT code, 6 runs (109 atoms): 36 to 45 s each on one H100.", "r²SCAN+rVV10 points that settle a saddle, and its search for lower states, in the DFT code, 5 runs (109 atoms): 47 to 159 s each on one H100.", "r²SCAN+rVV10 single point of a clean slab, with the search for lower states, in the DFT code (108 atoms): 28 s on one H100.", "r²SCAN+rVV10 states of a free atom in the DFT code (1 atoms): 31 s on 8 vCPUs (AMD EPYC).", "r²SCAN+rVV10 single points for the adatom's vibrations in the DFT code, 6 runs (109 atoms): 43 to 57 s each on one H100.", "PBEsol relaxation of a bulk metal in the DFT code (2 atoms): 7 s on 8 vCPUs (AMD EPYC).", "PBEsol relaxation of a clean slab, 2 runs (108 atoms): 67 to 362 s each on 16 vCPUs (AMD EPYC 9755, Intel Xeon Platinum 8488C).", "PBEsol single point of a clean slab, with the search for lower states, in the DFT code (108 atoms): 469 s on 16 vCPUs (AMD EPYC 9755).", "PBEsol states of a free atom in the DFT code (1 atoms): 10 s on 8 vCPUs (AMD EPYC).", "PBEsol points that settle a minimum, and its search for lower states, in the DFT code, 6 runs (109 atoms): 27 to 45 s each on one H100.", "PBEsol points that settle a saddle, and its search for lower states, in the DFT code, 7 runs (109 atoms): 30 to 55 s each on one H100.", "PBEsol single points that steer the search in the DFT code, 5 runs (109 atoms): 15 to 21 s each on one H100.", "RPBE relaxation of a bulk metal in the DFT code (2 atoms): 7 s on 8 vCPUs (AMD EPYC).", "RPBE relaxation of a clean slab, 2 runs (108 atoms): 47 to 486 s each on 16 vCPUs (AMD EPYC 9755, Intel Xeon Platinum 8488C).", "RPBE single point of a clean slab, with the search for lower states, in the DFT code (108 atoms): 495 s on 16 vCPUs (AMD EPYC 9755).", "RPBE states of a free atom in the DFT code (1 atoms): 10 s on 8 vCPUs (AMD EPYC).", "RPBE points that settle a minimum, and its search for lower states, in the DFT code, 3 runs (109 atoms): 28 to 39 s each on one H100.", "RPBE points that settle a saddle, and its search for lower states, in the DFT code, 4 runs (109 atoms): 30 to 67 s each on one H100."]}